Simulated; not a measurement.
{"material": "amorphous SiO₂/largely crystalline HfO₂ with an oxide layer of 75% Ta and 25% Pr", "family": "dipole layers between amorphous silica and largely crystalline hafnia", "design": {"dopant": "Pr", "codopant": "Ta", "share": 75}, "added_cations_1e14_per_cm2": {"Pr": 1.81, "Ta": 5.44}, "method": "Learned potentials made this structure. NEP89 quenched the two films, and PET-MAD relaxed them, and then, with every mass set to 25 u, melted the middle of the stack at 5000 K, held it at 3200 K for 4.5 ps, cooled it to 1400 K in 9 ps and then to 100 K, and relaxed it. r²SCAN in our DFT code at 500 eV (PAW, Γ point, dipole correction) then relaxed it for up to 12 steps, towards 0.12 eV/Å. Atoms tagged 0 stayed where the potentials put them, and those tagged 2 moved as one body. The undoped stacks' and crystalline oxides' values were calculated beforehand in our DFT code, with the same PAW files. A threshold shift is the vacuum step of a blank, which is the same stack with a layer of HfO₂, less this stack's. The learned potential is poor for open 4f shells, so it melted La in place of Pr, and only the DFT relaxation tells the two apart. There Pr is trivalent, with its 4f electrons held in the core, so their levels are left out of the gap.", "check_against_measurements": "This method missed its check: for six elements, differences between mean shifts were 0.32 V off, where 0.25 was allowed and predicting no change gives 0.44. That supports a large change's direction, and not its size. The other quantities are unchecked. No measured shift was compared for Pr.", "limits": "There is no silicon channel, gate metal or fixed charge, and the layer was put at the interface by hand. The potentials have no explicit long-range electrostatics. PET-MAD's energies favour large dipoles more than r²SCAN's do, so it probably exaggerates differences between layers. The slab's free faces can set its gap. The melt's height is fixed by an assumed volume for each oxide, which the added thickness mostly repeats.", "note": "This is one small glass. Its step scatters from glass to glass by 0.6 to 1.2 V, depending on the layer, so only the mean of many is a prediction. A state's shares are as our DFT code divides it among the atoms, and another division would give other shares.", "caution": "Some of these results are doubtful; see the notes after them.", "zero_of_the_shifts": "The blank only adds HfO₂ to HfO₂, which should shift nothing, yet its vacuum step lies 0.26 ± 0.05 V from that of the stack with no layer, for an unknown cause. So the zero of these shifts is unsure by about that much, and those from the blank were mostly more negative than the measured ones. This layer's mean shift is negative from the blank and positive from the stack with no layer, so the calculation doesn't show which way it moves a threshold.", "threshold_shift_of_all_cells_V": {"mean": -0.26, "standard_error": 0.074, "cells": 127, "mean_from_the_stack_with_no_layer": 0.009}, "r2SCAN": {"vacuum_step_hafnia_less_silica_eV": -0.954, "slab_gap_eV": 3.593, "highest_filled_state_shares": {"O": 0.95, "Si": 0.0, "Hf": 0.04, "Ta": 0.0, "Pr": 0.0}, "lowest_empty_state_shares": {"O": 0.33, "Si": 0.0, "Hf": 0.05, "Ta": 0.61, "Pr": 0.0}, "threshold_shift_V": -0.571, "largest_force_left_eV_per_angstrom": 0.119, "dopants": {"Pr": {"effective_coordination_number": 4.51, "oxygen_bond_angstrom": 2.386, "share_of_its_oxygens_on_Si": 0.5, "share_of_its_oxygens_on_Hf": 0.38}, "Ta": {"effective_coordination_number": 4.93, "oxygen_bond_angstrom": 1.938, "share_of_its_oxygens_on_Si": 0.21, "share_of_its_oxygens_on_Hf": 0.58}}, "Si_O_Si_bridges": 43, "oxygens_on_one_Si": 10, "O_O_bonds": 0}, "structure_from_the_learned_potentials": {"cell_angstrom": [10.5, 10.5, 30.0], "elements": "O Si Si O O O Si O O O O Si O Si Si O Si Si O O O Si Si O O O O O O O O O Si O O O Si Si O O O Si O O O O Si O Si O Si O O O O Si O O Si Si O O Si Si O O Si O Si O O O Hf O O Hf O O Hf O O O Hf Hf Hf O O Hf O O Hf O O Hf O O O Hf O O O O O O Hf Hf O O O O O O O O O O O Hf Hf O O O O O O Hf Hf O O Hf O O Hf Hf Hf O O O O Hf O Hf Hf Hf O O Ta Pr Ta O O O Ta Pr O O O Ta Ta O O O Ta O O O O O O O", "tags": "11011110011110101111101110110111100101000000001100000110011111001001000012212211222112212211122211111112211121121222122111212212221122222111122111111111111111111111111111", "positions_angstrom": [[1.703, 2.647, 9.704], [1.486, 7.517, 10.606], [0.545, 3.571, 8.976], [0.861, 9.998, 13.69], [10.257, 4.245, 10.172], [6.68, 1.931, 11.975], [6.097, 6.734, 14.77], [4.433, 6.752, 5.389], [5.133, 9.379, 5.885], [0.179, 8.388, 10.08], [4.861, 5.523, 9.601], [9.788, 5.6, 10.878], [10.319, 7.123, 14.085], [8.955, 9.348, 7.026], [5.909, 4.997, 17.332], [5.259, 4.156, 5.445], [4.412, 4.62, 13.347], [4.898, 9.556, 14.197], [7.598, 7.108, 14.247], [3.356, 0.43, 9.493], [0.658, 1.442, 17.223], [8.358, 6.497, 8.279], [2.102, 9.931, 12.638], [4.908, 10.37, 15.598], [2.025, 4.644, 16.175], [4.256, 7.725, 7.827], [8.88, 6.442, 9.812], [4.817, 3.917, 11.946], [6.817, 6.023, 8.203], [5.814, 10.324, 10.63], [9.834, 2.079, 14.996], [8.224, 10.211, 11.995], [4.957, 0.655, 9.517], [9.848, 2.943, 8.002], [9.446, 10.3, 8.24], [7.187, 3.974, 17.465], [4.066, 5.213, 5.823], [2.088, 1.149, 10.196], [5.896, 3.523, 7.856], [5.955, 1.586, 5.93], [10.474, 4.151, 5.712], [6.244, 3.152, 6.31], [1.408, 8.662, 8.063], [2.59, 8.597, 5.822], [10.284, 9.016, 6.1], [8.441, 7.936, 7.6], [5.875, 3.04, 11.102], [0.812, 0.342, 9.71], [6.064, 0.06, 6.544], [7.864, 3.404, 6.123], [1.165, 8.214, 6.53], [2.559, 4.74, 5.376], [1.379, 4.453, 7.879], [5.05, 2.204, 9.979], [2.245, 0.819, 11.792], [1.242, 4.994, 6.327], [0.971, 6.608, 6.358], [2.602, 6.816, 9.611], [6.749, 0.286, 11.903], [0.293, 9.557, 8.97], [3.075, 5.498, 13.543], [6.837, 4.038, 10.219], [9.262, 3.897, 6.787], [3.867, 6.323, 8.616], [2.117, 8.54, 11.733], [5.434, 0.229, 8.043], [4.122, 8.143, 6.228], [0.676, 6.325, 11.334], [6.134, 4.733, 8.917], [9.126, 5.378, 7.429], [7.634, 10.082, 6.386], [3.843, 5.244, 7.422], [3.64, 2.131, 19.276], [5.561, 7.617, 22.808], [5.56, 10.34, 22.614], [0.417, 2.098, 19.218], [9.061, 7.617, 22.806], [7.313, 5.131, 24.569], [0.271, 7.622, 19.163], [5.529, 2.828, 19.272], [9.063, 10.34, 22.615], [0.31, 2.69, 24.619], [9.061, 3.838, 24.196], [9.049, 5.092, 20.524], [7.364, 2.153, 18.881], [3.81, 5.131, 24.569], [9.059, 2.366, 22.806], [3.704, 7.319, 19.22], [3.81, 7.939, 24.621], [7.31, 2.689, 24.624], [8.885, 10.068, 20.513], [0.417, 1.001, 21.005], [7.666, 3.674, 20.207], [9.062, 9.087, 24.198], [0.311, 7.939, 24.621], [0.312, 10.382, 24.572], [9.232, 8.904, 18.537], [2.021, 4.758, 20.531], [2.027, 0.808, 19.106], [4.365, 3.331, 14.369], [7.264, 6.024, 20.983], [7.275, 8.945, 20.741], [0.176, 9.005, 20.67], [0.31, 5.132, 24.569], [2.062, 3.837, 24.196], [8.946, 5.636, 14.104], [3.818, 6.152, 20.902], [4.551, 0.236, 18.732], [7.311, 10.38, 24.571], [3.802, 0.941, 20.998], [5.424, 5.712, 18.775], [9.063, 5.091, 22.612], [3.726, 3.672, 20.693], [2.062, 10.34, 22.614], [5.562, 5.091, 22.613], [5.562, 2.366, 22.809], [7.377, 9.146, 16.039], [5.562, 3.838, 24.196], [7.31, 6.502, 23.096], [9.168, 1.094, 19.103], [0.18, 3.745, 20.529], [9.88, 3.495, 17.815], [2.062, 2.365, 22.806], [1.996, 3.461, 18.767], [3.811, 2.69, 24.622], [3.811, 1.251, 23.097], [5.687, 4.635, 20.53], [7.312, 7.939, 24.623], [2.06, 5.091, 22.613], [2.061, 9.087, 24.197], [0.327, 6.354, 20.946], [4.075, 8.808, 20.504], [0.31, 6.501, 23.095], [5.562, 9.087, 24.198], [0.31, 1.251, 23.096], [2.06, 7.617, 22.805], [3.811, 10.381, 24.572], [4.214, 8.304, 17.473], [7.932, 1.568, 16.866], [2.065, 10.0, 20.579], [2.062, 8.553, 19.049], [7.31, 1.251, 23.098], [3.81, 6.502, 23.095], [5.707, 10.113, 20.46], [5.057, 7.968, 14.55], [7.233, 1.08, 20.924], [8.796, 3.168, 16.081], [8.921, 9.167, 13.9], [0.811, 0.772, 15.579], [5.668, 5.557, 13.768], [2.149, 9.892, 16.224], [2.084, 2.027, 14.885], [3.816, 10.095, 17.094], [1.926, 7.042, 14.795], [7.845, 4.021, 14.743], [9.699, 5.885, 18.733], [9.762, 10.07, 15.919], [8.288, 10.063, 17.256], [0.604, 5.094, 17.435], [3.429, 9.672, 13.549], [9.943, 4.892, 15.806], [6.214, 6.22, 16.296], [3.269, 3.192, 15.87], [8.984, 5.246, 12.21], [3.609, 1.788, 17.097], [4.578, 4.247, 16.849], [1.987, 6.008, 18.904], [6.961, 0.018, 18.642], [0.709, 6.919, 16.95], [6.058, 10.134, 13.265]]}, "structure_after_r2SCAN": {"cell_angstrom": [10.5, 10.5, 30.0], "elements": "O Si Si O O O Si O O O O Si O Si Si O Si Si O O O Si Si O O O O O O O O O Si O O O Si Si O O O Si O O O O Si O Si O Si O O O O Si O O Si Si O O Si Si O O Si O Si O O O Hf O O Hf O O Hf O O O Hf Hf Hf O O Hf O O Hf O O Hf O O O Hf O O O O O O Hf Hf O O O O O O O O O O O Hf Hf O O O O O O Hf Hf O O Hf O O Hf Hf Hf O O O O Hf O Hf Hf Hf O O Ta Pr Ta O O O Ta Pr O O O Ta Ta O O O Ta O O O O O O O", "tags": "11011110011110101111101110110111100101000000001100000110011111001001000012212211222112212211122211111112211121121222122111212212221122222111122111111111111111111111111111", "positions_angstrom": [[1.719, 2.663, 9.696], [1.508, 7.534, 10.602], [0.545, 3.571, 8.976], [0.941, 9.994, 13.678], [10.26, 4.252, 10.165], [6.708, 1.958, 11.978], [6.165, 6.775, 14.71], [4.433, 6.752, 5.389], [5.133, 9.379, 5.885], [0.204, 8.426, 10.101], [4.861, 5.522, 9.596], [9.81, 5.618, 10.859], [10.372, 7.189, 14.026], [8.955, 9.348, 7.026], [6.015, 5.031, 17.27], [5.259, 4.156, 5.445], [4.463, 4.67, 13.32], [4.974, 9.585, 14.165], [7.656, 7.16, 14.174], [3.389, 0.431, 9.509], [0.812, 1.505, 17.157], [8.358, 6.497, 8.279], [2.164, 9.945, 12.609], [4.978, 10.396, 15.567], [2.113, 4.662, 16.141], [4.256, 7.725, 7.827], [8.908, 6.469, 9.8], [4.838, 3.955, 11.916], [6.817, 6.023, 8.203], [5.877, 10.348, 10.626], [9.956, 2.137, 14.937], [8.308, 10.265, 11.968], [4.989, 0.663, 9.526], [9.848, 2.943, 8.002], [9.446, 10.3, 8.24], [7.296, 4.016, 17.405], [4.066, 5.213, 5.823], [2.111, 1.165, 10.176], [5.896, 3.523, 7.856], [5.955, 1.586, 5.93], [10.474, 4.151, 5.712], [6.244, 3.152, 6.31], [1.408, 8.662, 8.063], [2.59, 8.597, 5.822], [10.284, 9.016, 6.1], [8.441, 7.936, 7.6], [5.898, 3.055, 11.1], [0.845, 0.369, 9.653], [6.064, 0.06, 6.544], [7.864, 3.404, 6.123], [1.165, 8.214, 6.53], [2.559, 4.74, 5.376], [1.379, 4.453, 7.879], [5.072, 2.214, 9.982], [2.244, 0.837, 11.771], [1.242, 4.994, 6.327], [0.971, 6.608, 6.358], [2.61, 6.823, 9.604], [6.826, 0.317, 11.89], [0.301, 9.569, 8.965], [3.139, 5.549, 13.556], [6.859, 4.046, 10.207], [9.262, 3.897, 6.787], [3.867, 6.323, 8.616], [2.167, 8.548, 11.721], [5.434, 0.229, 8.043], [4.122, 8.143, 6.228], [0.699, 6.334, 11.311], [6.134, 4.733, 8.917], [9.126, 5.378, 7.429], [7.634, 10.082, 6.386], [3.843, 5.244, 7.422], [3.778, 2.158, 19.221], [5.697, 7.625, 22.746], [5.696, 10.348, 22.553], [0.551, 2.118, 19.157], [9.197, 7.625, 22.745], [7.449, 5.139, 24.508], [0.394, 7.664, 19.106], [5.666, 2.844, 19.216], [9.199, 10.348, 22.553], [0.446, 2.698, 24.558], [9.197, 3.846, 24.134], [9.192, 5.108, 20.468], [7.498, 2.191, 18.811], [3.946, 5.139, 24.508], [9.195, 2.374, 22.745], [3.834, 7.331, 19.157], [3.946, 7.947, 24.56], [7.446, 2.697, 24.563], [9.01, 10.095, 20.447], [0.57, 1.023, 20.937], [7.808, 3.695, 20.142], [9.198, 9.095, 24.136], [0.447, 7.947, 24.559], [0.448, 10.39, 24.51], [9.363, 8.947, 18.466], [2.164, 4.781, 20.469], [2.165, 0.809, 19.03], [4.466, 3.372, 14.334], [7.401, 6.034, 20.921], [7.413, 8.965, 20.669], [0.299, 9.031, 20.61], [0.446, 5.14, 24.508], [2.197, 3.845, 24.134], [9.02, 5.701, 14.065], [3.926, 6.174, 20.841], [4.682, 0.26, 18.676], [7.447, 10.388, 24.51], [3.924, 0.954, 20.938], [5.553, 5.734, 18.723], [9.198, 5.099, 22.55], [3.872, 3.693, 20.64], [2.198, 10.348, 22.553], [5.697, 5.099, 22.552], [5.697, 2.374, 22.747], [7.492, 9.165, 15.974], [5.697, 3.846, 24.135], [7.446, 6.51, 23.034], [9.301, 1.122, 19.041], [0.306, 3.77, 20.461], [9.988, 3.526, 17.761], [2.197, 2.373, 22.745], [2.14, 3.468, 18.742], [3.947, 2.698, 24.561], [3.946, 1.259, 23.036], [5.832, 4.645, 20.471], [7.447, 7.947, 24.562], [2.196, 5.099, 22.551], [2.197, 9.095, 24.135], [0.464, 6.372, 20.884], [4.232, 8.819, 20.424], [0.446, 6.509, 23.034], [5.698, 9.095, 24.136], [0.445, 1.259, 23.035], [2.196, 7.625, 22.743], [3.947, 10.389, 24.511], [4.306, 8.319, 17.403], [8.051, 1.602, 16.804], [2.204, 10.024, 20.52], [2.193, 8.566, 19.013], [7.446, 1.259, 23.036], [3.946, 6.51, 23.034], [5.846, 10.132, 20.4], [5.105, 7.996, 14.512], [7.374, 1.096, 20.868], [8.899, 3.214, 16.015], [8.989, 9.198, 13.886], [0.923, 0.824, 15.514], [5.733, 5.599, 13.713], [2.234, 9.907, 16.16], [2.196, 2.06, 14.803], [3.893, 10.119, 17.068], [1.995, 7.149, 14.782], [7.934, 4.072, 14.696], [9.818, 5.928, 18.676], [9.854, 10.15, 15.864], [8.394, 10.094, 17.197], [0.685, 5.138, 17.37], [3.521, 9.717, 13.483], [10.032, 4.951, 15.758], [6.301, 6.258, 16.235], [3.368, 3.221, 15.824], [8.993, 5.284, 12.186], [3.714, 1.812, 17.044], [4.67, 4.284, 16.817], [2.113, 6.023, 18.826], [7.088, 0.052, 18.587], [0.82, 6.976, 16.889], [6.158, 10.144, 13.254]]}, "notes_on_the_results": {"known_limit": "Where our DFT code holds a lanthanide's 4f shell in the core, it uses pslibrary's PAW files with an added f projector. That projector was set by agreement with VASP, so a repeat in VASP isn't wholly independent. "}, "run_times": ["melt and quench of 2 cells with the learned potential PET-MAD, 64 runs (170 atoms): 3,091 to 5,997 s each on 4 vCPUs (AMD EPYC, Intel Xeon).", "r²SCAN relaxation in our DFT code, 128 runs (170 atoms): 136 to 836 s each on 16 vCPUs (AMD EPYC, Intel Xeon).", "HSE06 single point in our DFT code, 4 runs (170 atoms): 491 to 578 s each on 16 vCPUs (AMD EPYC)."]}